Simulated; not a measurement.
{"formula": "Mg3FeO4", "space_group": "P2_1/m", "property": "electric field gradients and quadrupole couplings", "method": {"name": "r²SCAN+U (U = 2.5 eV on Fe)", "program": "dft", "known_error": "In our tests on 74 crystals, none a known magnet or with a U, 83 quadrupole couplings lay typically 10% from the measured ones, but small ones can be far off, and in four salts with nearly degenerate d orbitals Fe's Mössbauer splittings were mostly 1.6 to 3 times too large."}, "notes": ["The gradients are for atoms at rest. Vzz is the tensor's principal value of largest size. A coupling is the size of eQVzz/h, for the isotope's tabulated quadrupole moment Q (Stone, IAEA, INDC(NDS)-0833, 2021). A site's number counts its element's sites in the structure's order.", "The gradients are those of the magnetic state, whose order, uneven filling of the orbitals or slight distortion can give a site a gradient or an asymmetry that the structure's symmetry forbids. Where it makes a site's atoms differ, the largest is given. An NQR line leaves out the hyperfine field of that order, which would split it.", "The remaining notes are on the crystal's structure and ground state.", "The crystal's structure is within 0.1 Å of space group C2/m.", "In our tests on oxides, the gap in r²SCAN with a U missed measured ones by 0.5 eV on average, and was about as often too wide as too narrow.", "r²SCAN+U can choose the wrong magnetic order, or give one to a crystal that really has none.", "With a U, an order of the d orbitals can distort a crystal far more than it really does."], "caution": "Some of these results are doubtful; see the notes after them.", "values": {"sites": {"Mg1": {"Vzz_1e21_V_per_m2": 0.113, "asymmetry": 0.01, "Vzz_axis": "at 48° to its shortest bond (to O)", "isotope": "25Mg", "quadrupole_coupling_size_MHz": 0.545, "highest_NQR_line_MHz": 0.164}, "Mg2": {"Vzz_1e21_V_per_m2": -0.186, "asymmetry": 0.74, "Vzz_axis": "towards a neighbouring O", "isotope": "25Mg", "quadrupole_coupling_size_MHz": 0.894, "highest_NQR_line_MHz": 0.247}, "Mg3": {"Vzz_1e21_V_per_m2": 0.123, "asymmetry": 0.29, "Vzz_axis": "at 48° to its shortest bond (to O)", "isotope": "25Mg", "quadrupole_coupling_size_MHz": 0.593, "highest_NQR_line_MHz": 0.175}, "Fe": {"Vzz_1e21_V_per_m2": 14.4, "asymmetry": 0.05}, "O1": {"Vzz_1e21_V_per_m2": -1.07, "asymmetry": 0.92, "isotope": "17O", "quadrupole_coupling_size_MHz": 0.664, "highest_NQR_line_MHz": 0.178}, "O2": {"Vzz_1e21_V_per_m2": 1.05, "asymmetry": 0.8, "isotope": "17O", "quadrupole_coupling_size_MHz": 0.65, "highest_NQR_line_MHz": 0.178}, "O3": {"Vzz_1e21_V_per_m2": 0.31, "asymmetry": 0.49, "isotope": "17O", "quadrupole_coupling_size_MHz": 0.19, "highest_NQR_line_MHz": 0.055}, "O4": {"Vzz_1e21_V_per_m2": 0.28, "asymmetry": 0.51, "isotope": "17O", "quadrupole_coupling_size_MHz": 0.175, "highest_NQR_line_MHz": 0.05}}}, "structure": {"cell": {"a": 5.155, "b": 3.009, "c": 10.059, "beta": 101.44}, "sites": [["Mg", "2e", 0.0096, 0.25, 0.2461], ["Mg", "2e", 0.2498, 0.25, 0.0001], ["Mg", "2e", 0.4898, 0.25, 0.7544], ["Fe", "2e", 0.7477, 0.25, 0.5002], ["O", "2e", 0.1073, 0.25, 0.6338], ["O", "2e", 0.3923, 0.25, 0.3652], ["O", "2e", 0.6304, 0.25, 0.1228], ["O", "2e", 0.8697, 0.25, 0.8771]], "relaxed_in": "r²SCAN+U (U = 2.5 eV on Fe)", "starting_structure": "a calculated one from the Materials Project"}, "ground_state": {"method": "r²SCAN+U", "program": "dft", "energy_above_hull_meV_per_atom": 12, "magnetic_order": "antiferromagnetic"}, "notes_on_the_results": {"notes": ["Where the asymmetry is near 1, Vzz's sign and axis say little.", "The remaining notes are on the crystal's structure and ground state.", "The crystal's relaxation began in space group C2/m with 8 atoms in the primitive cell, and didn't keep that symmetry.", "The lowest calculated mixture of competing phases rests on the fitted energy of Fe, with which that metal's compounds are usually off by 0.1 eV for each of its atoms, and seldom by over 0.3. Alloys and other metal-rich compounds of Fe are left out in r²SCAN+U, and one of them might lower the mixture.", "The electrons with a U may settle in several states, and this is the lowest that a search found in this cell."]}, "run_times": {"this_property": ["r²SCAN+U single point with electric field gradients (32 atoms, 156 k-points, spin-polarised): 79 s on 16 vCPUs (AMD EPYC)."]}}